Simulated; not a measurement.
{"formula": "Ca2VWO6", "space_group": "C2/m", "property": "Bader charges", "method": {"name": "r²SCAN+U (U = 1 eV on V and 3 eV on W), with Bader's analysis of the density", "program": "our DFT code", "known_error": "In our tests on over 100 crystals, our DFT code's and VASP's mean charges of an element differed by 0.01 e in the median, and by about 0.3 e at most, in perchlorates, where our DFT code's match a calculation with all the electrons."}, "notes": ["A Bader charge is not an oxidation state: in a salt it's usually smaller, and in an alloy it also counts how the atoms share the space.", "Our own script averages the atoms' charges, and gives any maximum of the density on a bond between two like atoms of a non-metal or metalloid to those atoms.", "The values leave out spin–orbit coupling.", "The remaining notes are on the crystal's structure and ground state.", "In our tests on oxides, the gap in r²SCAN with a U missed measured ones by 0.5 eV on average, and was about as often too wide as too narrow.", "r²SCAN+U can choose the wrong magnetic order, or give one to a crystal that really has none."], "caution": "The crystal's structure or ground state is in some doubt; see the notes after the results.", "structure": {"cell": {"a": 9.476, "b": 5.506, "c": 5.51, "beta": 125.33}, "sites": [["Ca", "4i", 0.25, 0, 0.7329], ["V", "2a", 0, 0, 0], ["W", "2d", 0, 0.5, 0.5], ["O", "4i", 0.2608, 0, 0.1652], ["O", "8j", 0.052, 0.2559, 0.3116]], "relaxed_in": "r²SCAN+U (U = 1 eV on V and 3 eV on W)", "starting_structure": "a calculated one from the Materials Project"}, "values": {"mean_charges_e": {"Ca": 1.62, "V": 1.71, "W": 3.07, "O": -1.33}, "mean_basin_volumes_Å3": {"Ca": 11.8, "V": 8.7, "W": 8.6, "O": 12.7}}, "ground_state": {"method": "r²SCAN+U", "program": "our DFT code", "energy_above_hull_meV_per_atom": 21, "magnetic_order": "antiferromagnetic"}, "notes_on_the_results": {"notes": ["The remaining notes are on the crystal's structure and ground state.", "Another structure of this formula, one from the Materials Project in space group P2_1/c, lies 19 meV per atom below the crystal.", "The lowest calculated mixture of competing phases rests on the fitted energy of W, with which that metal's compounds are usually off by 0.1 eV for each of its atoms, and seldom by over 0.3. Alloys and other metal-rich compounds of W are left out in r²SCAN+U, and one of them might lower the mixture."]}, "run_times": {"this_property": ["Our DFT code, r²SCAN+U single point with Bader charges (20 atoms, 168 k-points, spin-polarised): 68 s on 16 vCPUs (Intel Xeon)."]}}